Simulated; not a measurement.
{"formula": "CsLa3F10", "space_group": "Fm-3m", "property": "effective masses", "method": {"name": "r²SCAN without spin–orbit coupling or phonons, as the bare bands' conductivity masses, averaged over each edge's carriers at 300 K", "program": "The DFT code and BoltzTraP2 26.3.1"}, "notes": ["The distance to the next band is the least at one k-point, among the states within 0.1 eV of the edge.", "A density-of-states mass gives the effective density of states at 300 K, and can lie under the conductivity mass where a band isn't parabolic.", "The remaining notes are on the crystal's structure and ground state.", "The gap of a halide in r²SCAN is typically 25 to 35% too narrow, by our tests."], "caution": "Some of these results are doubtful; see the notes after them.", "values": {"electron_mass_mₑ": 6.0, "electron_density_of_states_mass_mₑ": 3.9, "effective_density_of_conduction_states_at_300_K_per_cm3": 2e+20, "conduction_bottom_at": "Γ", "distance_to_the_next_conduction_band_eV": 0.19, "hole_mass_mₑ": 8.0, "hole_density_of_states_mass_mₑ": 13, "effective_density_of_valence_states_at_300_K_per_cm3": 1.2e+21, "valence_top_at": "X", "distance_to_the_next_valence_band_eV": 0.0}, "structure": {"cell": {"a": 12.403}, "sites": [["Cs", "8c", 0.25, 0.25, 0.25], ["La", "24e", 0.2602, 0, 0], ["F", "32f", 0.3903, 0.3903, 0.3903], ["F", "48h", 0, 0.1652, 0.1652]], "relaxed_in": "r²SCAN", "starting_structure": "a calculated one from the Alexandria database"}, "ground_state": {"method": "r²SCAN", "program": "dft", "energy_above_hull_meV_per_atom": 12, "magnetic_order": "none"}, "notes_on_the_results": {"notes": ["With spin–orbit coupling the valence top is at Γ, so the holes' masses may differ from these."], "on_the_method": {"known_error": "We have no test on bands as narrow as its electrons' and holes', whose masses depend strongly on the functional, and whose real carriers often hop as small polarons."}}, "run_times": {"this_property": ["r²SCAN single point with band energies, 2 runs (28 atoms, 3×3×3 k-mesh): 24 s (bands at 7 k-points) and 31 s (bands at 10 k-points) on 4 vCPUs (Intel Xeon).", "r²SCAN single point with band energies, 3 runs (28 atoms, 3×3×3 k-mesh): from 40 s to 80 s (both of those: bands at 320 k-points) on 16 vCPUs, summing to 2.9 min.", "BoltzTraP2, band interpolation and Boltzmann transport (28 atoms, 44 bands, 54 irreducible k-points): 9 s on 4 vCPUs (AMD EPYC).", "Together these used 51 vCPU-minutes."]}}